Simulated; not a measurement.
{"formula": "K2Fe(AsO4)2", "space_group": "P-3", "property": "band gap", "method": {"name": "HSE06, without phonons or spin–orbit coupling", "program": "dft", "known_error": "In our tests on 44 magnetic insulators of 3d metals, HSE06 missed the measured gap, mostly an edge of absorption, by 0.7 eV on average, and was usually too wide."}, "notes": ["Whether the gap is direct is judged in the zone of the magnetic cell, which is twice as large as the crystal's primitive cell and folds its bands.", "The remaining notes are on the crystal's structure and ground state.", "r²SCAN+U can choose the wrong magnetic order, or give one to a crystal that really has none."], "caution": "The crystal's structure or ground state is in some doubt; see the notes after the results.", "structure": {"cell": {"a": 5.046, "c": 9.201}, "sites": [["K", "2d", "1/3", "2/3", 0.3562], ["Fe", "1a", 0, 0, 0], ["As", "2d", "1/3", "2/3", 0.8245], ["O", "2d", "1/3", "2/3", 0.6431], ["O", "6g", 0.0294, 0.3264, 0.8767]], "relaxed_in": "r²SCAN+U (U = 2.5 eV on Fe)", "starting_structure": "a calculated one, made by putting other elements into a structure from the Materials Project or the Crystallography Open Database and relaxing it with the learned potential PET-OMat"}, "values": {"band_gap_eV": 1.66, "gap_type": "indirect, but nearly direct", "least_direct_gap_eV": 1.67, "sizes_of_the_largest_moments_within_atomic_spheres_μB": {"Fe": 3.46}}, "ground_state": {"method": "r²SCAN+U", "program": "dft", "energy_above_hull_meV_per_atom": 83, "band_gap_eV": 0.62, "magnetic_order": "antiferromagnetic"}, "notes_on_the_results": {"notes": ["The remaining notes are on the crystal's structure and ground state.", "A distortion to a lower symmetry strains the crystal by up to 2.5% and shifts atoms by up to 0.09 Å, which is averaged out in the structure that is given."]}, "run_times": {"this_property": ["HSE06 single point with band energies (26 atoms, 20 k-points, bands at 10 k-points, spin-polarised): 2.4 min on 16 vCPUs (Intel Xeon)."]}}